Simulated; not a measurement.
{"formula": "Nd10OSe14", "space_group": "I4_1/acd", "property": "a calculation that gave no result", "of": "an insulator's onset of absorption, refractive index and limiting solar efficiency", "method": {"name": "an absorption spectrum, starting from the crystal as relaxed in r²SCAN+rVV10", "program": "The DFT code for the ground state", "settings": {"gap": "HSE06", "wavelength": 589, "thickness": 500}, "in_general": "Direct transitions are summed as independent particles, usually on r²SCAN's bands, and all are moved by one shift, to the chosen method's least direct gap. Excitons, local fields, phonons and spin–orbit coupling are left out. Abbe numbers are typically a quarter too high, and absorption near the edge is often only half the measured. The DFT code gives the shifted dielectric function and the gap's transitions, from few k-points, since it interpolates by k·p theory. Our own scripts work out the absorption, indices, Kane energy and a film's limiting efficiency under NREL's ASTM G173 spectrum.", "caveats": ["Our PAW files hold the 4f electrons of Nd in the core, as those of a trivalent ion, so its 4f moments and levels are left out unless a method treats that shell by name."]}, "notes": ["Its times may leave out other runs that it had begun."], "structure": {"origin_choice": 2, "cell": {"a": 15.652, "c": 20.69}, "sites": [["Nd", "16f", 0.1336, 0.3836, 0.125], ["Nd", "32g", 0.0048, 0.1209, 0.8097], ["Nd", "32g", 0.1298, 0.0271, 0.0474], ["O", "8a", 0, 0.25, 0.375], ["Se", "16e", 0.3541, 0, 0.25], ["Se", "32g", 0.0225, 0.1185, 0.5024], ["Se", "32g", 0.0386, 0.0705, 0.1717], ["Se", "32g", 0.1566, 0.0713, 0.9071]], "relaxed_in": "r²SCAN+rVV10", "starting_structure": "a measured one from the Crystallography Open Database"}, "notes_on_the_results": {"notes": ["For this cell, the quick way to the hybrid's levels needs more memory than its run had here, and the other way might outlast the hours that it's given."]}, "run_times": {"this_calculation": ["The DFT code, check of an input that wasn't run, unfinished, 2 runs: 13 s each on 32 vCPUs (AMD EPYC)."]}}